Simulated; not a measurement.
{"formula": "PuSn3", "space_group": "Pm-3m", "property": "Mössbauer parameters", "of": {"nucleus": "119Sn"}, "method": {"name": "r²SCAN", "program": "dft", "known_error": "In our tests its isomer shifts missed 27 measured ones by 0.12 mm/s on average, and its splittings were typically a quarter off, and too large for tin(II)."}, "notes": ["The parameters are for atoms at rest. Velocities are for the γ ray of 23.87 keV. The splitting has the sign of eQVzz, for the excited level's tabulated quadrupole moment Q of −132 mb (Stone, IAEA, INDC(NDS)-0833, 2021).", "The hyperfine field rests on the calculated magnetic order, leaves out its orbital and dipolar parts, and isn't given as a value. At Sb in Pd₂MnSb it was 15% too large (Phys. Rev. C 13, OSTI 7362589).", "The isomer shift is against CaSnO₃ or SnO₂, from the density at the nucleus by a straight line that is fitted to the measured shifts of 27 sites. How well it ranks similar crystals hasn't been tested.", "Spin–orbit coupling is left out, which can move the gradients at and beside Pu and Sn. In our tests it moved some heavy elements' by next to nothing, and Bi's in Bi₂Se₃ by over half.", "The gradients are those of the magnetic state, whose order, uneven filling of the orbitals or slight distortion can give a site a gradient or an asymmetry that the structure's symmetry forbids.", "A range runs over a site's atoms, which the magnetic state makes differ.", "The remaining notes are on the crystal's structure and ground state.", "A partly filled 5f shell has several states in r²SCAN, and a calculation can end in one that is up to 0.1 eV per atom above the lowest, with another gap and another ranking of the magnetic orders. In our tests, r²SCAN's volumes for metals with moments on plutonium ran from 6% too small to 10% too large.", "The ground state's moments on plutonium are the spins alone, without the orbital moments that spin–orbit coupling brings. The real moments on plutonium, and their order, may be quite different, and in many such metals they vanish.", "DFT can miss strong correlation in the 5f bands of plutonium, so the real states at the Fermi level may be quite different.", "r²SCAN can give a metal moments that are too large, or that the real one lacks, and can choose the wrong order."], "caution": "The crystal's structure or ground state is in some doubt; see the notes after the results.", "structure": {"cell": {"a": 4.672}, "sites": [["Pu", "1a", 0, 0, 0], ["Sn", "3c", 0, 0.5, 0.5]], "relaxed_in": "r²SCAN", "starting_structure": "a measured one from the Crystallography Open Database"}, "values": {"sites": {"Sn": {"isomer_shift_mm_per_s": {"from": 2.34, "to": 2.41}, "quadrupole_splitting_mm_per_s": -1.49, "Vzz_1e21_V_per_m2": 18.0, "asymmetry": {"from": 0.0, "to": 0.06}, "Vzz_axis": "along ⟨100⟩", "contact_hyperfine_field_T": null}}}, "ground_state": {"method": "r²SCAN", "program": "dft", "energy_above_hull_meV_per_atom": 0, "magnetic_order": "antiferromagnetic"}, "notes_on_the_results": {"notes": ["At Sn the calculation gives a contact hyperfine field of zero.", "By Löwdin's projections, Sn's valence shell holds 1.38 s and 2.42 p electrons, of which the p orbital along the axis of Vzz holds 0.70 electrons, and the two across it 0.86 each on average. These counts move charge from anions to cations, so they compare only between sites with like neighbours, and to about 0.03 electron. In our tests an imbalance of under 0.2 electron followed the gradient poorly. In a few test crystals an s electron was worth about +3.6 mm/s of shift, and a p electron −0.4.", "The remaining notes are on the crystal's structure and ground state.", "In its magnetic order, a distortion strains the crystal by up to 1.0%, which is averaged out in the structure that is given."]}, "run_times": {"this_property": ["r²SCAN single point with electric field gradients, 2 runs (8 atoms, spin-polarised): 18 s (882 k-points) and 32 s (1,944 k-points) on 16 vCPUs (AMD EPYC).", "r²SCAN single point (8 atoms, 432 k-points, spin-polarised): 46 s on 4 vCPUs (AMD EPYC).", "Together these used 16 vCPU-minutes."]}}